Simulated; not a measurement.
{"formula": "Ni2HfSb", "space_group": "P6_3/mmc", "property": "Bader charges", "method": {"name": "r²SCAN, with Bader's analysis of the density", "program": "our DFT code", "known_error": "In our tests on over 100 crystals, our DFT code's and VASP's mean charges of an element differed by 0.01 e in the median, and by about 0.3 e at most, in perchlorates, where our DFT code's match a calculation with all the electrons."}, "notes": ["A Bader charge is not an oxidation state: in a salt it's usually smaller, and in an alloy it also counts how the atoms share the space.", "Our own script averages the atoms' charges, and gives any maximum of the density on a bond between two like atoms of a non-metal or metalloid to those atoms.", "Electrons between the atoms, as in an electride, count as an atom's unless the density has a maximum there.", "The values leave out spin–orbit coupling."], "caution": "The crystal's structure or ground state is in some doubt; see the notes after the results.", "values": {"mean_charges_e": {"Ni": -0.68, "Hf": 1.67, "Sb": -0.31}, "mean_basin_volumes_Å3": {"Ni": 13.9, "Hf": 13.7, "Sb": 20.9}}, "structure": {"cell": {"a": 4.178, "c": 8.232}, "sites": [["Ni", "4f", "1/3", "2/3", 0.5966], ["Hf", "2c", "1/3", "2/3", 0.25], ["Sb", "2a", 0, 0, 0]], "relaxed_in": "r²SCAN", "starting_structure": "a calculated one from the Materials Project"}, "ground_state": {"method": "r²SCAN", "program": "our DFT code", "energy_above_hull_meV_per_atom": 50, "magnetic_order": "none"}, "notes_on_the_results": {"notes": ["The remaining notes are on the crystal's structure and ground state.", "Learned potentials relaxed some other structures of this formula and put them higher, and DFT didn't calculate them, so one may still be lower."]}, "run_times": {"this_property": ["Our DFT code, r²SCAN single point with Bader charges (8 atoms, 864 k-points): 19 s on 4 vCPUs (AMD EPYC)."]}}